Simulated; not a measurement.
{"formula": "YFe4Ge6", "space_group": "I-42m", "property": "orbital make-up of the electronic states", "method": {"name": "r²SCAN, with Löwdin's projections of the states", "program": "our DFT code", "known_error": "In our tests on 61 crystals, our DFT code and VASP agreed within 0.05 eV on a centre and 1 point on a share nine times in ten, but another choice of orbitals often changes a share by 10 to 60% of itself, and typically moves a centre by 0.1 eV, or by 0.3 for an early metal's d and 0.7 for a metal's p."}, "notes": ["Our DFT code projects the states on free atoms' orbitals, made orthogonal by Löwdin's method, and our own script averages over energy, so counts and shares are approximate.", "A shell's centre is the mean energy of the middle 80% of its filled states, over all its element's atoms, and its marks are the means around their 10% and 90% points. Its count includes its share of the bonds, so a formally empty shell has one too.", "Energies are from the Fermi level, and states are counted down to −12 eV, or −17 for Y 4d, Ge 4s and Ge 4p. A shell may have gaps between its marks, so its centre is a mean and needn't be a level. Weight in a distant band can pull a mark far out, and the centre too.", "Densities of states are of both spins, and are converged to about 5%, except beside narrow peaks and in dips. Those at the Fermi level are averaged over about 0.1 eV, so beside a steep edge they take in its tail.", "The rest of the states lies in shells that aren't named, such as most elements' outer s, or in no orbital, as between the atoms. Most metals' empty p shells aren't projected on, so their neighbours' counts and shares take in part of that weight.", "The d shell of Y is wide enough to take in part of the neighbours' states, so its weight in the filled states and at the Fermi level can be too high.", "The remaining notes are on the crystal's structure and ground state.", "r²SCAN puts the magnetic metals Cr, Fe and Co too low in energy beside many of their compounds, so one that has been made can seem unstable, most of all where that element is among its competing phases.", "r²SCAN can give a metal moments that are too large, or that the real one lacks, and can choose the wrong order."], "caution": "The crystal's structure or ground state is in some doubt; see the notes after the results.", "values": {"filled_shells": {"Y 4d": {"electrons_per_atom": 2.2, "centre_eV": -3.31, "lower_mark_eV": -9.1, "upper_mark_eV": -0.9}, "Fe 3d": {"electrons_per_atom": 7.0, "centre_eV": -2.05, "lower_mark_eV": -4.3, "upper_mark_eV": -0.6}, "Ge 4s": {"electrons_per_atom": 1.5, "centre_eV": -8.84, "lower_mark_eV": -11.3, "upper_mark_eV": -4.0}, "Ge 4p": {"electrons_per_atom": 2.7, "centre_eV": -3.62, "lower_mark_eV": -7.9, "upper_mark_eV": -1.1}}, "states_at_the_fermi_level_per_eV_per_atom": 0.093, "mean_states_per_eV_per_atom_in_ranges_from_the_fermi_level": {"−1.5 to 0 eV": 0.84, "−0.3 to 0 eV": 0.37, "0 to 0.3 eV": 0.16, "0 to 1.5 eV": 0.52}, "shares_at_the_fermi_level_percent": {"Fe 3d": 75, "Ge 4p": 16, "Y 4d": 4, "Ge 4s": 2, "the rest": 4}, "states_at_the_fermi_level_per_eV_per_atom_of_its_element": {"Y 4d": 0.041, "Fe 3d": 0.19, "Ge 4s": 0.003, "Ge 4p": 0.027}}, "structure": {"cell": {"a": 6.237, "c": 8.692}, "sites": [["Y", "2a", 0, 0, 0], ["Fe", "8i", 0.1607, 0.1607, 0.4136], ["Ge", "4c", 0, 0.5, 0], ["Ge", "8i", 0.1857, 0.1857, 0.7018]], "relaxed_in": "r²SCAN", "starting_structure": "a calculated one from the Open Quantum Materials Database"}, "ground_state": {"method": "r²SCAN", "program": "our DFT code", "energy_above_hull_meV_per_atom": 108, "magnetic_order": "antiferromagnetic"}, "notes_on_the_results": {"notes": ["Within 1.5 eV of the Fermi level the density of states, per eV and atom and averaged over about 0.1 eV, is highest (1.28) at −1.45 eV. Within 1.5 eV of the Fermi level it is lowest (0.086) at +0.05 eV.", "The remaining notes are on the crystal's structure and ground state.", "In its magnetic order, a distortion shifts atoms by up to 0.07 Å, which is averaged out in the structure that is given."]}, "run_times": {"this_property": ["Our DFT code, r²SCAN single point with density of states (22 atoms, 144 k-points, 968-point k-mesh for the density of states, spin-polarised): 6.8 min on 16 vCPUs (AMD EPYC)."]}}